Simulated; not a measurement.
{"formula": "CaMn5Cl12", "space_group": "C2/m", "property": "electric field gradients and quadrupole couplings", "method": {"name": "r²SCAN+U+rVV10 (U = 1.7 eV on Mn)", "program": "dft", "known_error": "In our tests on 74 crystals, none a known magnet or with a U, 83 quadrupole couplings lay typically 10% from the measured ones, but small ones can be far off, and in four salts with nearly degenerate d orbitals Fe's Mössbauer splittings were mostly 1.6 to 3 times too large."}, "notes": ["The gradients are for atoms at rest. Vzz is the tensor's principal value of largest size. A coupling is the size of eQVzz/h, for the isotope's tabulated quadrupole moment Q (Stone, IAEA, INDC(NDS)-0833, 2021). A site's number counts its element's sites in the structure's order.", "The gradients are those of the magnetic state, whose order, uneven filling of the orbitals or slight distortion can give a site a gradient or an asymmetry that the structure's symmetry forbids. Where it makes a site's atoms differ, the largest is given. An NQR line leaves out the hyperfine field of that order, which would split it.", "The remaining notes are on the crystal's structure and ground state.", "In our tests on five chlorides and bromides, the gap in r²SCAN with a U was up to 1.5 eV too narrow.", "r²SCAN+U+rVV10 can choose the wrong magnetic order, or give one to a crystal that really has none."], "caution": "Some of these results are doubtful; see the notes after them.", "values": {"sites": {"Ca": {"Vzz_1e21_V_per_m2": 0.94, "asymmetry": 0.0, "isotope": "43Ca", "quadrupole_coupling_size_MHz": 0.927, "highest_NQR_line_MHz": 0.199}, "Mn1": {"Vzz_1e21_V_per_m2": 1.23, "asymmetry": 0.23, "isotope": "55Mn", "quadrupole_coupling_size_MHz": 9.81, "highest_NQR_line_MHz": 2.91}, "Mn2": {"Vzz_1e21_V_per_m2": 0.42, "asymmetry": 0.02, "isotope": "55Mn", "quadrupole_coupling_size_MHz": 3.33, "highest_NQR_line_MHz": 1.0}, "Mn3": {"Vzz_1e21_V_per_m2": 1.21, "asymmetry": 0.13, "isotope": "55Mn", "quadrupole_coupling_size_MHz": 9.68, "highest_NQR_line_MHz": 2.9}, "Cl1": {"Vzz_1e21_V_per_m2": -2.78, "asymmetry": 0.01, "Vzz_axis": "at 57° to its shortest bond (to Mn)", "isotope": "35Cl", "quadrupole_coupling_size_MHz": 5.5, "highest_NQR_line_MHz": 2.75}, "Cl2": {"Vzz_1e21_V_per_m2": -2.99, "asymmetry": 0.97, "isotope": "35Cl", "quadrupole_coupling_size_MHz": 5.9, "highest_NQR_line_MHz": 3.39}, "Cl3": {"Vzz_1e21_V_per_m2": -3.18, "asymmetry": 0.01, "Vzz_axis": "at 57° to its shortest bond (to Mn)", "isotope": "35Cl", "quadrupole_coupling_size_MHz": 6.29, "highest_NQR_line_MHz": 3.14}, "Cl4": {"Vzz_1e21_V_per_m2": -2.99, "asymmetry": 0.97, "isotope": "35Cl", "quadrupole_coupling_size_MHz": 5.9, "highest_NQR_line_MHz": 3.38}}}, "structure": {"cell": {"a": 6.492, "b": 11.245, "c": 11.813, "beta": 100.55}, "sites": [["Ca", "2a", 0, 0, 0], ["Mn", "2d", 0, 0.5, 0.5], ["Mn", "4g", 0, 0.3334, 0], ["Mn", "4h", 0, 0.1666, 0.5], ["Cl", "4i", 0.1268, 0, 0.3816], ["Cl", "4i", 0.3124, 0, 0.8769], ["Cl", "8j", 0.1279, 0.3336, 0.3829], ["Cl", "8j", 0.2177, 0.1767, 0.1232]], "relaxed_in": "r²SCAN+U+rVV10 (U = 1.7 eV on Mn)", "starting_structure": "a calculated one from the Alexandria database"}, "ground_state": {"method": "r²SCAN+U+rVV10", "program": "dft", "energy_above_hull_meV_per_atom": 12, "magnetic_order": "ferrimagnetic", "kind_of_order_is_decided_in_this_method": false}, "notes_on_the_results": {"notes": ["By Löwdin's projections, Cl2's p orbital along the axis of Vzz holds 1.88 electrons, and the two across it 1.85 each on average; Cl3's p orbital along the axis of Vzz holds 1.90 electrons, and the two across it 1.86 each on average; Cl4's p orbital along the axis of Vzz holds 1.88 electrons, and the two across it 1.85 each on average. These counts move charge from anions to cations, so they compare only between sites with like neighbours, and to about 0.03 electron. In our tests an imbalance of under 0.2 electron followed the gradient poorly.", "Where the asymmetry is near 1, Vzz's sign and axis say little.", "The remaining notes are on the crystal's structure and ground state.", "The magnetic order is undecided, since the lowest states are too close to rank with confidence."]}, "run_times": {"this_property": ["r²SCAN+U+rVV10 single point with electric field gradients (18 atoms, 96 k-points, spin-polarised): 92 s on 16 vCPUs (Intel Xeon).", "r²SCAN+U+rVV10 single point (18 atoms, 96 k-points, spin-polarised): 31 s on 16 vCPUs (AMD EPYC).", "Together these used 33 vCPU-minutes."]}}